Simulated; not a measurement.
{"formula": "Ca2HoSbO6", "space_group": "R3", "property": "Bader charges", "method": {"name": "r²SCAN, with Bader's analysis of the density", "program": "our DFT code", "known_error": "In our tests on ten compounds of lanthanides with 4f in the core, our DFT code's charge on the lanthanide was 0.03 to 0.08 e higher than VASP's, and no other element's differed by more."}, "notes": ["A Bader charge is not an oxidation state: in a salt it's usually smaller, and in an alloy it also counts how the atoms share the space.", "Our own script averages the atoms' charges, and gives any maximum of the density on a bond between two like atoms of a non-metal or metalloid to those atoms.", "The values leave out spin–orbit coupling.", "The remaining notes are on the crystal's structure and ground state.", "Ho is calculated as trivalent, with its 4f electrons held in the core, so their moment and levels are left out. Its PAW file is pslibrary's, regenerated with an added f projector that was set by agreement with VASP.", "The gap in r²SCAN is usually too narrow, but the 4f levels that are left out, above all Pr's and Tb's, can really lie inside a wide gap, and make the real one narrower still.", "The ground state's values with spin–orbit coupling are our DFT code's without it, plus the changes that VASP finds in r²SCAN, since our DFT code can't add it with our PAW files that hold 4f electrons in the core."], "values": {"mean_charges_e": {"Ca": 1.6, "Ho": 2.18, "Sb": 3.05, "O": -1.41}, "mean_basin_volumes_Å3": {"Ca": 12.2, "Ho": 12.8, "Sb": 9.0, "O": 14.5}}, "structure": {"cell": {"a": 5.677, "c": 14.355}, "sites": [["Ca", "3a", 0, 0, 0], ["Ca", "3a", 0, 0, 0.4981], ["Ho", "3a", 0, 0, 0.2259], ["Sb", "3a", 0, 0, 0.7206], ["O", "9b", 0.0077, 0.4062, 0.459], ["O", "9b", 0.0825, 0.7137, 0.3003]], "relaxed_in": "r²SCAN", "starting_structure": "a calculated one from the Alexandria database"}, "ground_state": {"method": "r²SCAN", "program": "our DFT code", "energy_above_hull_meV_per_atom": 0, "magnetic_order_without_4f_moments": "none"}, "run_times": {"this_property": ["Our DFT code, r²SCAN single point with Bader charges (10 atoms, 7×7×7 k-mesh): 42 s on 4 vCPUs (Intel Xeon)."]}}